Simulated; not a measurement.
{"formula": "C22H24CuN4O4", "space_group": "P-1", "property": "magnetic ordering temperature, exchange couplings and magnons", "method": {"name": "r²SCAN+rVV10 fit to collinear orders' energies, with a classical Monte Carlo", "program": "The DFT code and UppASD 6.0.2", "known_error": "Our tests had too few crystals with such spins to give its error."}, "notes": ["These values belong to the calculated collinear order, which may well not be the real one, and another order would have others.", "The couplings are from the energies of collinear orders, with the relaxed crystal held. 14 runs were made, in cells of up to 110 atoms. The k-meshes have 12 points.", "This fit gave KCuF₃ five times its measured temperature, so with spins on Cu its temperatures may be far too high.", "The model leaves out anisotropy, which can hold a collinear order against a small gain.", "The Curie–Weiss temperature is much rougher than an ordering temperature, and can have the wrong sign where couplings compete.", "A coupling's neighbours are the number of such pairs that an atom of its first site has, on average.", "With the same couplings, quantum spins S would have mean-field and Curie–Weiss temperatures (S + 1)/S times as large as these classical ones.", "The remaining notes are on the crystal's structure and ground state.", "r²SCAN binds monovalent Cu in oxides too weakly against divalent Cu and the metal, by about 0.1 eV for each Cu atom in our test against measurement. So it makes Cu₂O unstable against CuO and Cu, though the real one is stable.", "Without a U, the gap in r²SCAN+rVV10 of a compound with moments on an open d shell can be several times too narrow.", "r²SCAN+rVV10 can choose the wrong magnetic order, or give one to a crystal that really has none."], "caution": "Some of these results are doubtful; see the notes after them.", "structure": {"cell": {"a": 7.261, "b": 8.252, "c": 8.762, "alpha": 81.04, "beta": 84.85, "gamma": 73.98}, "sites": [["N", "2i", 0.2646, 0.86, 0.992], ["N", "2i", 0.4297, 0.2354, 0.9509], ["H", "2i", 0.0639, 0.7452, 0.4919], ["H", "2i", 0.1125, 0.3568, 0.539], ["H", "2i", 0.1367, 0.7337, 0.7468], ["H", "2i", 0.1794, -0.0145, 0.4884], ["H", "2i", 0.1672, 0.4782, 0.1281], ["H", "2i", 0.2346, 0.1491, 0.3541], ["H", "2i", 0.2917, 0.5791, 0.3385], ["H", "2i", 0.3052, 0.2514, 0.8947], ["H", "2i", 0.3674, 0.5196, 0.6021], ["H", "2i", 0.3681, 0.9359, 0.1814], ["H", "2i", 0.4153, 0.0069, 0.6653], ["H", "2i", 0.4661, 0.1803, 0.5397], ["Cu", "1a", 0, 0, 0], ["C", "2i", 0.0555, 0.1803, 0.7299], ["C", "2i", 0.0752, 0.2355, 0.5573], ["C", "2i", 0.2263, 0.102, 0.4778], ["C", "2i", 0.287, 0.6897, 0.7718], ["C", "2i", 0.3164, 0.4289, 0.1568], ["C", "2i", 0.3575, 0.7493, 0.8888], ["C", "2i", 0.388, 0.4851, 0.2741], ["C", "2i", 0.3964, 0.8631, 0.0857], ["C", "2i", 0.4173, 0.5721, 0.6916], ["C", "2i", 0.4235, 0.062, 0.5432], ["C", "2i", 0.4478, 0.3112, 0.0759], ["O", "2i", 0.0007, 0.045, 0.7712], ["O", "2i", 0.0938, 0.2643, 0.8243]], "relaxed_in": "r²SCAN+rVV10", "starting_structure": "a measured one from the Crystallography Open Database"}, "values": {"curie_temperature_K": null, "mean_field_temperature_K": null, "curie_weiss_temperature_K": -0.16, "model_keeps_the_order": false, "magnon_bandwidth_meV": null, "mean_spins_with_what_they_induce_μB": {"Cu": 1.0}, "chief_couplings": [{"pair": "Cu–Cu", "distance_Å": 7.26, "neighbours": 2, "J_meV": -0.02}, {"pair": "Cu–Cu", "distance_Å": 9.37, "neighbours": 2, "J_meV": 0.0}]}, "ground_state": {"method": "r²SCAN+rVV10", "program": "dft", "energy_above_hull_meV_per_atom": 148, "magnetic_order": "ferromagnetic", "kind_of_order_is_decided_in_this_method": false}, "notes_on_the_results": {"notes": ["They are fitted to E = −Σ J e·e over pairs of unit vectors, so a positive J favours parallel spins. There are 4 couplings, out to 9.4 Å, which take in those of longer bonds. Of the couplings, 2 are too small to tell from none, and taken as none. The fit misses the energies by 0.00 meV per spin, where those energies span 0.04 meV per spin.", "All of one atom's couplings add up to: Cu −0.04 meV.", "Cooled in UppASD, the model ends in a spiral or canted state, 0.04 meV per spin below this order. In that state the Cu–Cu pairs at 7.26 Å that are parallel in this order have a mean cosine of −1.00, and the Cu–Cu pairs at 9.37 Å that are parallel in this order have a mean cosine of −1.00.", "In a classical Monte Carlo (UppASD) the cooled state orders at 0.04 K, against 0.16 K in mean field. Since that state isn't the collinear order that was calculated, neither of its temperatures is given as a value. In one direction its order has next to no stiffness, since its layers or chains are hardly coupled or since couplings cancel, and a lone layer or chain of such spins never quite orders. So the Monte Carlo's figure is only an estimate: the temperature at which the order spreads across the finite sample that was simulated, or across one of its layers. Whether and where the real crystal orders would depend on its anisotropy and on quantum fluctuations, which are left out.", "The remaining notes are on the crystal's structure and ground state.", "Its volume ends 6% smaller than in the measured structure from which it began. The calculation leaves out thermal and zero-point expansion.", "The magnetic order is undecided, since the lowest states are too close to rank with confidence. The spins lie 7.3 Å or more apart and hardly couple, so they would be paramagnetic at all but the lowest temperatures."]}, "run_times": {"this_property": ["r²SCAN+rVV10 single point, 14 runs (110 atoms, 12 k-points, spin-polarised): 22 to 35 s each on 16 vCPUs (AMD EPYC), summing to 6.2 min.", "UppASD, classical Heisenberg Monte Carlo temperature scan with the model's ground state (1 spin and 2 couplings per cell, supercells of some thousands of spins): 51 s on 16 vCPUs (AMD EPYC).", "Together these used 1.9 vCPU-hours."]}}